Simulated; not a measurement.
{"formula": "Cs2USCl5", "space_group": "I4mm", "property": "altermagnetism and spin splitting", "method": {"name": "r²SCAN+U (U = 1 eV on uranium)", "program": "dft", "known_error": "Its classing of a given order agreed with a second analysis for all 137 antiferromagnets in our tests, so it is as sure as the calculated order and structure."}, "notes": ["The values leave out spin–orbit coupling.", "The remaining notes are on the crystal's structure and ground state.", "The moments on uranium are the spins alone, without the orbital moment, which opposes the spin and is usually as large or larger. The real moments on uranium, and their order, may be quite different, or they may vanish.", "In our tests on UO₂, CeO₂ and CeF₃, the gap in r²SCAN+U was about 1 to 3 eV too narrow (against the measured gaps in Chen and Kaltsoyannis, J. Phys. Chem. C 126, 11426, 2022; Lukens et al., Chemical Science, 2023; and Itoh et al., Journal of Luminescence, 2009).", "With spin–orbit coupling a gap in r²SCAN+U is usually too narrow, so it needn't be nearer the real one than the gap without.", "r²SCAN+U can choose the wrong magnetic order, or give one to a crystal that really has none."], "values": {"is_altermagnet": false, "largest_spin_moment_within_a_sphere_μB": 1.14}, "structure": {"cell": {"a": 7.521, "c": 10.758}, "sites": [["Cs", "4b", 0, 0.5, 0], ["U", "2a", 0, 0, 0.2414], ["S", "2a", 0, 0, 0.0189], ["Cl", "2a", 0, 0, 0.4835], ["Cl", "8c", 0.2447, 0.2447, 0.2514]], "relaxed_in": "r²SCAN+U (U = 1 eV on uranium)", "starting_structure": "a calculated one from the Alexandria database"}, "ground_state": {"method": "r²SCAN+U", "program": "dft", "energy_above_hull_meV_per_atom": 61, "magnetic_order": "antiferromagnetic"}, "notes_on_the_results": {"notes": ["In the calculated order, spins are parallel out to 7.52 Å, and opposed in all of the U–U pairs at 7.56 Å and in none at 10.64 Å. The real crystal's pattern can be another.", "It isn't an altermagnet, since a translation takes one spin's atoms to the other's, which makes the two spins' bands the same at every k-point. None of the orders that were searched is one.", "The remaining notes are on the crystal's structure and ground state.", "The spins lie 7.5 Å or more apart and hardly couple, so they would be paramagnetic at all but the lowest temperatures."]}}